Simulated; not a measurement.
{"series": "The residual resistivity of amorphous Ni–Al–C with about 25 at.% C", "what_changes": "the share of Al, in place of Ni", "about": "These values are gathered from the members' own records, and the series may have further members that aren't given here. A pair of members is compared in the methods that have both. The methods disagree on it if two put it in opposite orders, each by more than any stated margin, and it's otherwise too close to tell if one is within that margin. Signs are counted likewise. A percentage is null where the mean size is within the margin. Agreement between methods doesn't show that they're right.", "quantities": [{"quantity": "the residual resistivity, in µΩ·cm", "methods_and_checks": ["The Kubo–Greenwood formula on plane-wave DFT in VASP, with our own extrapolation from an added scattering rate η to none, in three glasses of about 140 atoms that a learned potential quenched, with their atoms at rest after relaxations by a learned potential and then PBEsol. The cells' scatter leaves a value unsure by several per cent or more, in all the methods alike, so close members' order is unsure. We haven't tested the size of the glass's cell, or the speed of its quench. This method missed its lab check on glasses. r²SCAN (or PBEsol, for one with moments) was off by a factor of 1.5 on average, where our limit for passing is 1.35, against the measured resistivities of 14 amorphous alloys of transition metals with Si, Al or N. It was too low for 12 of them, and sevenfold too low for the richest in Si. It also put two of Ti with Si in the wrong order, among three pairs that differ only in composition. All were of two elements, only one had N, and none had Cu, Ru, Rh, Ir, B, C, O or two transition metals."], "members": [{"member": "15.0 at.% Al", "note": "Up to 22 of a cell's light atoms ended within 1.6 Å of another, and so are bonded to each other.", "PBEsol": 188.0, "r²SCAN": 191.0, "LDA": 187.0}, {"member": "30.0 at.% Al", "note": "Up to 26 of a cell's light atoms ended within 1.6 Å of another, and so are bonded to each other. A relaxation stopped early, with forces of up to 0.20 eV/Å and pressures of up to 0.4 GPa.", "r²SCAN": 202.0, "PBEsol": 195.0, "LDA": 193.0}, {"member": "45.0 at.% Al", "note": "Up to 29 of a cell's light atoms ended within 1.6 Å of another, and so are bonded to each other. A relaxation stopped early, with forces of up to 0.15 eV/Å and pressures of up to 0.5 GPa.", "r²SCAN": 254.0, "PBEsol": 238.0, "LDA": 235.0}], "agreement": {"margin": 10.0, "all methods": {"on_each_member's_sign": {"agree": 3, "disagree": 0}, "on_each_pair's_order": {"agree": 2, "disagree": 0, "too_close_to_tell": 1}}, "r²SCAN against PBEsol": {"on_each_member's_sign": {"agree": 3, "disagree": 0}, "on_each_pair's_order": {"agree": 2, "disagree": 0, "too_close_to_tell": 1}, "mean_difference": 8.67, "mean_absolute_difference_as_percent_of_the_mean_size": 4.2, "mean_absolute_difference_in_changes_between_members_as_percent_of_their_mean_size": 26.0}, "LDA against PBEsol": {"on_each_member's_sign": {"agree": 3, "disagree": 0}, "on_each_pair's_order": {"agree": 2, "disagree": 0, "too_close_to_tell": 1}, "mean_difference": -2.0, "mean_absolute_difference_as_percent_of_the_mean_size": 1.0, "mean_absolute_difference_in_changes_between_members_as_percent_of_their_mean_size": 4.0}}}]}